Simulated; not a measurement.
{"formula": "AcUZrS6", "space_group": "P-31c", "property": "Bader charges", "method": {"name": "r²SCAN+rVV10, with Bader's analysis of the density", "program": "our DFT code", "known_error": "In our tests on over 100 crystals, our DFT code's and VASP's mean charges of an element differed by 0.01 e in the median, and by about 0.3 e at most, in perchlorates, where our DFT code's match a calculation with all the electrons."}, "notes": ["A Bader charge is not an oxidation state: in a salt it's usually smaller, and in an alloy it also counts how the atoms share the space.", "Our own script averages the atoms' charges, and gives any maximum of the density on a bond between two like atoms of a non-metal or metalloid to those atoms.", "The values leave out spin–orbit coupling.", "The remaining notes are on the crystal's structure and ground state.", "A partly filled 5f shell has several states in r²SCAN, and a calculation can end in one that is up to 0.1 eV per atom above the lowest, with another gap and another ranking of the magnetic orders.", "The ground state's moments on uranium are the spins alone, without the orbital moments that spin–orbit coupling brings. The real moments on uranium, and their order, may be quite different, or they may vanish.", "r²SCAN puts the filled 5f levels of uranium too high and the empty ones too low, so the real gap may be much wider than r²SCAN's.", "With spin–orbit coupling a gap in r²SCAN+rVV10 is usually too narrow, so it needn't be nearer the real one than the gap without.", "r²SCAN+rVV10 can choose the wrong magnetic order, or give one to a crystal that really has none."], "caution": "The crystal's structure or ground state is in some doubt; see the notes after the results.", "values": {"mean_charges_e": {"Ac": 2.19, "U": 2.2, "Zr": 2.22, "S": -1.1}, "mean_basin_volumes_Å3": {"Ac": 25.8, "U": 18.2, "Zr": 12.5, "S": 31.2}}, "structure": {"cell": {"a": 6.697, "c": 12.55}, "sites": [["Ac", "2b", 0, 0, 0], ["U", "2c", "1/3", "2/3", 0.25], ["Zr", "2d", "2/3", "1/3", 0.25], ["S", "12i", 0.0055, 0.3749, 0.6318]], "relaxed_in": "r²SCAN+rVV10", "starting_structure": "a calculated one from the Alexandria database"}, "ground_state": {"method": "r²SCAN+rVV10", "program": "our DFT code", "energy_above_hull_meV_per_atom": 92, "magnetic_order": "antiferromagnetic"}, "notes_on_the_results": {"notes": ["The remaining notes are on the crystal's structure and ground state.", "The ground state's band edges weren't searched for again with spin–orbit coupling, so its gap with that may be too wide."]}, "run_times": {"this_property": ["Our DFT code, r²SCAN+rVV10 single point with Bader charges (36 atoms, 54 k-points, spin-polarised): 2.6 min on 16 vCPUs (Intel Xeon)."]}}